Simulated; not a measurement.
{"series": "The ions of SiH₄₋ₙ(NEt2)ₙ, in the gas", "what_changes": "the number of H ligands that NEt2 replaces, n", "about": "These values are gathered from the members' own records, and the series may have further members that aren't given here. A pair of members is compared in the methods that have both. The methods disagree on it if two put it in opposite orders, each by more than any stated margin, and it's otherwise too close to tell if one is within that margin. Signs are counted likewise. A percentage is null where the mean size is within the margin. Agreement between methods doesn't show that they're right.", "quantities": [{"quantity": "the vertical ionisation energy, in eV", "methods_and_checks": ["Single points in PySCF, in a triple-zeta basis with diffuse functions (quadruple zeta for CCSD(T)), on ωB97X-D3(BJ) structures, with a shared spin–orbit shift and, unless the value is vertical, zero-point energy. A member may never have been made. The check that follows covers only the members that are marked as within it. On 58 measured vertical ionisation energies of main-group molecules (all closed-shell, and mostly halides, hydrides and organics), ωB97M-V is off by a mean of 0.14 eV (1.3%), which passes the limit of 3% that was set beforehand, as do its trends."], "members": [{"member": "SiH4", "note": "It's within the check.", "ωB97M-V": 12.59, "PBE0-D3(BJ)": 12.42, "r²SCAN-D4": 12.29, "B2GP-PLYP-D3(BJ)": 12.68, "CCSD(T)": 12.81}, {"member": "SiH3(NEt2)", "ωB97M-V": 8.32, "PBE0-D3(BJ)": 8.12, "r²SCAN-D4": 8.01, "B2GP-PLYP-D3(BJ)": 8.3, "CCSD(T)": 8.4}, {"member": "SiH2(NEt2)2", "ωB97M-V": 7.92, "PBE0-D3(BJ)": 7.51, "r²SCAN-D4": 7.28, "B2GP-PLYP-D3(BJ)": 7.69}], "agreement": {"margin": 0.05, "all methods": {"on_each_member's_sign": {"agree": 3, "disagree": 0}, "on_each_pair's_order": {"agree": 3, "disagree": 0}}, "PBE0-D3(BJ) against ωB97M-V": {"on_each_member's_sign": {"agree": 3, "disagree": 0}, "on_each_pair's_order": {"agree": 3, "disagree": 0}, "mean_difference": -0.26, "mean_absolute_difference_as_percent_of_the_mean_size": 2.7, "mean_absolute_difference_in_changes_between_members_as_percent_of_their_mean_size": 5.1}, "r²SCAN-D4 against ωB97M-V": {"on_each_member's_sign": {"agree": 3, "disagree": 0}, "on_each_pair's_order": {"agree": 3, "disagree": 0}, "mean_difference": -0.417, "mean_absolute_difference_as_percent_of_the_mean_size": 4.3, "mean_absolute_difference_in_changes_between_members_as_percent_of_their_mean_size": 7.3}, "B2GP-PLYP-D3(BJ) against ωB97M-V": {"on_each_member's_sign": {"agree": 3, "disagree": 0}, "on_each_pair's_order": {"agree": 3, "disagree": 0}, "mean_difference": -0.0533, "mean_absolute_difference_as_percent_of_the_mean_size": 1.2, "mean_absolute_difference_in_changes_between_members_as_percent_of_their_mean_size": 6.9}, "CCSD(T) against ωB97M-V": {"on_each_member's_sign": {"agree": 2, "disagree": 0}, "on_each_pair's_order": {"agree": 1, "disagree": 0}, "mean_difference": 0.15, "mean_absolute_difference_as_percent_of_the_mean_size": 1.4, "mean_absolute_difference_in_changes_between_members_as_percent_of_their_mean_size": 3.3}}}, {"quantity": "the adiabatic ionisation energy, in eV", "methods_and_checks": ["Single points in PySCF, in a triple-zeta basis with diffuse functions (quadruple zeta for CCSD(T)), on ωB97X-D3(BJ) structures, with a shared spin–orbit shift and, unless the value is vertical, zero-point energy. A member may never have been made. Each ion has the lowest form that any start reached. Other isomers weren't searched for, and may lie lower. The check that follows covers only the members that are marked as within it. On 34 measured adiabatic ionisation energies of main-group molecules (mostly small hydrides, halides and alkyls, and none of Ga, In, Sn or Zn), ωB97M-V is off by a mean of 0.16 eV (1.6%), which passes the limit of 3% that was set beforehand, as do its trends."], "members": [{"member": "SiH4", "note": "SiH4⁺ has 1 new H–H contact at a bonding distance (0.79 Å). So this value isn't comparable with an intact ion's.", "ωB97M-V": 10.89, "PBE0-D3(BJ)": 10.78, "r²SCAN-D4": 10.77, "B2GP-PLYP-D3(BJ)": 10.85, "CCSD(T)": 10.97}, {"member": "SiH3(NEt2)", "ωB97M-V": 7.85, "PBE0-D3(BJ)": 7.69, "r²SCAN-D4": 7.59, "B2GP-PLYP-D3(BJ)": 7.81, "CCSD(T)": 7.91}, {"member": "SiH2(NEt2)2", "ωB97M-V": 7.51, "PBE0-D3(BJ)": 7.3, "r²SCAN-D4": 7.15, "B2GP-PLYP-D3(BJ)": 7.46}], "agreement": {"margin": 0.05, "all methods": {"on_each_member's_sign": {"agree": 3, "disagree": 0}, "on_each_pair's_order": {"agree": 3, "disagree": 0}}, "PBE0-D3(BJ) against ωB97M-V": {"on_each_member's_sign": {"agree": 3, "disagree": 0}, "on_each_pair's_order": {"agree": 3, "disagree": 0}, "mean_difference": -0.16, "mean_absolute_difference_as_percent_of_the_mean_size": 1.8, "mean_absolute_difference_in_changes_between_members_as_percent_of_their_mean_size": 3.0}, "r²SCAN-D4 against ωB97M-V": {"on_each_member's_sign": {"agree": 3, "disagree": 0}, "on_each_pair's_order": {"agree": 3, "disagree": 0}, "mean_difference": -0.247, "mean_absolute_difference_as_percent_of_the_mean_size": 2.8, "mean_absolute_difference_in_changes_between_members_as_percent_of_their_mean_size": 7.1}, "B2GP-PLYP-D3(BJ) against ωB97M-V": {"on_each_member's_sign": {"agree": 3, "disagree": 0}, "on_each_pair's_order": {"agree": 3, "disagree": 0}, "mean_difference": -0.0433, "mean_absolute_difference_as_percent_of_the_mean_size": 0.5, "mean_absolute_difference_in_changes_between_members_as_percent_of_their_mean_size": 0.3}, "CCSD(T) against ωB97M-V": {"on_each_member's_sign": {"agree": 2, "disagree": 0}, "on_each_pair's_order": {"agree": 1, "disagree": 0}, "mean_difference": 0.07, "mean_absolute_difference_as_percent_of_the_mean_size": 0.7, "mean_absolute_difference_in_changes_between_members_as_percent_of_their_mean_size": 0.7}}}, {"quantity": "the peak of the total cross section for ionisation by electrons, in Å²", "methods_and_checks": ["The binary-encounter-Bethe (BEB) model, on PySCF's Hartree–Fock orbitals with its threshold moved to DFT's ionisation energy, or on G₀W₀'s levels from ωB97X-D3(BJ). Both have core potentials beyond Ne. On 13 measured peak cross sections of main-group molecules (etchants, CO2 and halides of Si, Ga, Ge and Sn), BEB on Hartree–Fock's levels is off by a mean of 1.54 Å² (20.6%), and it misses the limits that were set beforehand (20% in values, 50% in their differences, and 85% of those with the right sign). On those 13, BEB on G₀W₀'s levels is off by 22.7%, and misses the limits too. On 7 more (alcohols, oxides of nitrogen and C2H2), which are too few to judge, the two are off by 12.5% and 20.6%, or 16.1% and 19.5% with a rough value for SiMe4."], "members": [{"member": "SiH4", "BEB on Hartree–Fock's levels": 5.17, "BEB on G₀W₀'s levels": 5.05}, {"member": "SiH3(NEt2)", "BEB on Hartree–Fock's levels": 16.9, "BEB on G₀W₀'s levels": 18.6}, {"member": "SiH2(NEt2)2", "BEB on Hartree–Fock's levels": 29.1, "BEB on G₀W₀'s levels": 32.8}], "agreement": {"BEB on G₀W₀'s levels against BEB on Hartree–Fock's levels": {"on_each_member's_sign": {"agree": 3, "disagree": 0}, "on_each_pair's_order": {"agree": 3, "disagree": 0}, "mean_difference": 1.76, "mean_absolute_difference_as_percent_of_the_mean_size": 10.8, "mean_absolute_difference_in_changes_between_members_as_percent_of_their_mean_size": 16.0}}}, {"quantity": "the mean static electronic polarisability, in Å³", "methods_and_checks": ["ωB97M-V without its VV10 term, in PySCF, with all electrons in x2c-TZVPPall and diffuse functions. The polarisability is the electronic part alone, from the dipole in small static fields. The check that follows covers only the members that are marked as within it. On 16 measured polarisabilities (of hydrides, halides, three metallocenes and OsO4), ωB97M-V is off by a mean of 0.31 Å³ (3.6%), which passes the limit of 6% that was set beforehand, as do its trends."], "members": [{"member": "SiH4", "note": "It's within the check.", "ωB97M-V": 4.61}, {"member": "SiH3(NEt2)", "ωB97M-V": 13.0}, {"member": "SiH2(NEt2)2", "ωB97M-V": 21.3}]}]}